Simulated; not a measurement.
{"formula": "Ba2CmSbO6", "space_group": "R-3", "property": "refractive index and optical absorption", "method": {"name": "r²SCAN by independent particles, moved to HSE06's gap, without excitons, local fields, phonons or spin–orbit coupling", "program": "dft", "known_error": "We have no test on magnets, and in our tests on 54 other crystals with direct gaps over 1.2 eV, it missed the refractive index measured below the gap by 3% on average."}, "notes": ["Spin–orbit coupling, which is left out, narrows the band gap by an estimated 0.41 eV, and may move the onsets by as much.", "The onsets share the error of HSE06's gap. We have no test on such magnets, and in our tests on four magnetic dioxides of actinides HSE06 missed the measured gap by 0.3 eV on average.", "The remaining notes are on the crystal's structure and ground state.", "Nearly all the compounds of Cm from which the hull is built are copies of like elements' compounds, so a missing competing phase is likelier than usual.", "The gap in r²SCAN is typically 20 to 30% too narrow, by our tests.", "With spin–orbit coupling a gap in r²SCAN is usually too narrow, so it needn't be nearer the real one than the gap without.", "r²SCAN can choose the wrong magnetic order, or give one to a crystal that really has none."], "caution": "Some of these results are doubtful; see the notes after them.", "structure": {"cell": {"a": 6.063, "c": 14.759}, "sites": [["Ba", "6c", 0, 0, 0.2507], ["Cm", "3a", 0, 0, 0], ["Sb", "3b", 0, 0, 0.5], ["O", "18f", 0.0254, 0.4751, 0.2446]], "relaxed_in": "r²SCAN", "starting_structure": "a guess, made by putting other elements into another crystal's structure, with its cell estimated from like compounds, by learned potentials and a fit to DFT's volumes"}, "values": {"refractive_index_at_long_wavelengths": 1.97, "electronic_permittivity": 3.88, "refractive_index_at_589_nm": 2.0, "refractive_index_at_589_nm_by_polarisation": {"across c": 2.01, "along c": 2.0}, "birefringence_at_long_wavelengths": 0.011, "birefringence_at_589_nm": 0.012, "abbe_number": 40, "onset_of_direct_absorption_at_1_per_μm_eV": 4.8, "onset_above_band_gap_eV": 0.41, "onset_of_direct_absorption_at_10_per_μm_eV": 5.4, "direct_absorption_at_589_nm_per_μm": 0, "efficiency_of_an_ideal_solar_cell_0.5_μm_thick_by_direct_absorption_percent": 0.0}, "ground_state": {"method": "r²SCAN", "program": "dft", "energy_above_hull_meV_per_atom": 0, "magnetic_order": "antiferromagnetic"}, "notes_on_the_results": {"notes": ["Every transition is moved up by 1.35 eV, which makes the least direct gap 4.75 eV, as in HSE06. The band gap in HSE06 is 4.39 eV, and without phonons nothing is absorbed between the two.", "The transition across r²SCAN's least direct gap is allowed: its Kane energy 2|p|²/m is 1.56 eV, as a mean over polarisations (1.5 across c and 1.7 along c). That is summed over the 2 transitions within about 0.03 eV of the lowest.", "Some polarisation reaches 1 per μm at 4.77 eV, and at 4.92 eV all of them do, a spread of 0.16 eV. By axis, it is first reached at 4.81 eV across c and 4.78 eV along c.", "Up to 12 eV, the mean ε₂, smoothed by 0.1 eV, has peaks of 1.7 at 5.6 eV, 3.6 at 7.1 eV, 5.5 at 9.2 eV and 4.9 at 10.1 eV.", "In a magnet one shift for all transitions is crude, and those within an ion's own shell, which colour many such crystals, are missing. If p, d or f levels of Cm and Sb form a band edge, spin–orbit coupling mixes them, which can shrink the spread between polarisations. r²SCAN misplaces the f levels of Cm, so the transitions from or to them are unreliable.", "The order of its spins splits polarisations that the given structure makes alike, so the spread of the onsets is unsure, and the birefringence may owe something to that order."]}, "run_times": {"this_property": ["HSE06 single point with band energies (20 atoms, 18 k-points, bands at 6 k-points, spin-polarised): 8.6 min on 16 vCPUs (Intel Xeon).", "r²SCAN single point with independent-particle optics, 2 runs (20 atoms, 108 k-points, spin-polarised): 67 s (1 k-point for the optics, 77 empty bands) and 1.8 h (109 empty bands, k·p interpolation between the k-points) on 16 vCPUs.", "Together these used 32 vCPU-hours."]}}